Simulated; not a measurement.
{"formula": "Ac5Sn2O12", "space_group": "C2/m", "property": "Bader charges", "method": {"name": "r²SCAN, with Bader's analysis of the density", "program": "our DFT code", "known_error": "In our tests on over 100 crystals, our DFT code's and VASP's mean charges of an element differed by 0.01 e in the median, and by about 0.3 e at most, in perchlorates, where our DFT code's match a calculation with all the electrons."}, "notes": ["Sites are numbered by element in the order of the structure's list, and are given only where an element's atoms differ by 0.05 e or more.", "A Bader charge is not an oxidation state: in a salt it's usually smaller, and in an alloy it also counts how the atoms share the space.", "Our own script averages the atoms' charges, and gives any maximum of the density on a bond between two like atoms of a non-metal or metalloid to those atoms.", "Electrons between the atoms, as in an electride, count as an atom's unless the density has a maximum there.", "The values leave out spin–orbit coupling.", "The remaining notes are on the crystal's structure and ground state.", "r²SCAN can give a metal moments that are too large, or that the real one lacks, and can choose the wrong order."], "caution": "The crystal's structure or ground state is in some doubt; see the notes after the results.", "structure": {"cell": {"a": 13.437, "b": 6.358, "c": 8.026, "beta": 107.08}, "sites": [["Ac", "2a", 0, 0, 0], ["Ac", "4i", 0.3031, 0, 0.6605], ["Ac", "4i", 0.3091, 0, 0.1445], ["Sn", "4h", 0, 0.2415, 0.5], ["O", "4i", 0.0014, 0, 0.6768], ["O", "4i", 0.4984, 0, 0.6713], ["O", "8j", 0.1562, 0.2484, 0.0782], ["O", "8j", 0.1591, 0.2643, 0.5792]], "relaxed_in": "r²SCAN", "starting_structure": "a calculated one from the Alexandria database"}, "values": {"mean_charges_e": {"Ac": 2.29, "Sn": 2.5, "O": -1.37}, "charges_of_unlike_sites_e": {"Ac1": 2.32, "Ac2": 2.3, "Ac3": 2.26, "O1": -1.34, "O2": -1.36, "O3": -1.4, "O4": -1.36}, "mean_basin_volumes_Å3": {"Ac": 22.5, "Sn": 10.2, "O": 16.2}}, "ground_state": {"method": "r²SCAN", "program": "our DFT code", "energy_above_hull_meV_per_atom": 37, "magnetic_order": "ferromagnetic", "kind_of_order_is_decided_in_this_method": false}, "notes_on_the_results": {"notes": ["The remaining notes are on the crystal's structure and ground state.", "The magnetic order is undecided, since a rougher run with opposed spins, which are slight within the atomic spheres, ended near or below parallel spins and wasn't followed up.", "The crystal's carriers and moments are those of holes in its anions' p bands. A functional without exact exchange spreads such holes too far, and so can a hybrid on the same symmetric structure. A real crystal would probably trap them, on single anions or in bonds between two, and not be a magnetic metal."]}, "run_times": {"this_property": ["Our DFT code, r²SCAN single point with Bader charges (19 atoms, 288 k-points, spin-polarised): 3.0 min on 16 vCPUs (Intel Xeon)."]}}